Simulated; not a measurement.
{"series": "Exchange of Cl in MCl5 with H2O, in the gas", "what_changes": "the central atom, M", "about": "These values are gathered from the members' own records, and the series may have further members that aren't given here. A pair of members is compared in the methods that have both. The methods disagree on it if two put it in opposite orders, each by more than any stated margin, and it's otherwise too close to tell if one is within that margin. Signs are counted likewise. A percentage is null where the mean size is within the margin. Agreement between methods doesn't show that they're right.", "quantities": [{"quantity": "the reaction's enthalpy at 298 K, in kJ/mol", "methods_and_checks": ["Single points, in Gaussian bases, on PBE0-D3(BJ) structures, with shared vibrational and spin–orbit terms. CCSD(T) is in a triple-zeta basis, with MP2's correction to quadruple zeta. A member may never have been made. The check that follows covers only the members that are marked as within it. On 30 measured exchange enthalpies (nearly all the mean, per ligand, of replacing all of a centre's halides, methyls or hydrides with HF or water), ωB97M-V is off by a mean of 5 kJ/mol (11%), and passes the marks that were set beforehand."], "members": [{"member": "NbCl5", "ωB97M-V": -6.7, "PBE0-D3(BJ)": 3.1, "r²SCAN-D4": -1.2, "ωB97M(2)": -3.2, "CCSD(T)": -2.0}, {"member": "TaCl5", "ωB97M-V": -10.7, "PBE0-D3(BJ)": -2.1, "r²SCAN-D4": -7.8, "ωB97M(2)": -7.9, "CCSD(T)": -9.3}, {"member": "MoCl5", "ωB97M-V": -8.2, "PBE0-D3(BJ)": 1.1, "r²SCAN-D4": -4.2, "ωB97M(2)": -5.4, "CCSD(T)": -4.4}, {"member": "WCl5", "note": "WCl5 has a degenerate ground state, whose spin–orbit lowering (about 13 kJ/mol to first order) is treated only roughly, and may be missed in part or wholly. Every method shares that error.", "ωB97M-V": -15.6, "PBE0-D3(BJ)": -6.0, "r²SCAN-D4": -11.6, "ωB97M(2)": -11.8, "CCSD(T)": -11.6}], "agreement": {"margin": 4.0, "all methods": {"on_each_member's_sign": {"agree": 1, "disagree": 0, "too_close_to_tell": 3}, "on_each_pair's_order": {"agree": 2, "disagree": 0, "too_close_to_tell": 4}}, "PBE0-D3(BJ) against ωB97M-V": {"on_each_member's_sign": {"agree": 1, "disagree": 0, "too_close_to_tell": 3}, "on_each_pair's_order": {"agree": 2, "disagree": 0, "too_close_to_tell": 4}, "mean_difference": 9.32, "mean_absolute_difference_as_percent_of_the_mean_size": 90.5, "mean_absolute_difference_in_changes_between_members_as_percent_of_their_mean_size": 13.4}, "r²SCAN-D4 against ωB97M-V": {"on_each_member's_sign": {"agree": 3, "disagree": 0, "too_close_to_tell": 1}, "on_each_pair's_order": {"agree": 2, "disagree": 0, "too_close_to_tell": 4}, "mean_difference": 4.1, "mean_absolute_difference_as_percent_of_the_mean_size": 39.8, "mean_absolute_difference_in_changes_between_members_as_percent_of_their_mean_size": 26.7}, "ωB97M(2) against ωB97M-V": {"on_each_member's_sign": {"agree": 3, "disagree": 0, "too_close_to_tell": 1}, "on_each_pair's_order": {"agree": 2, "disagree": 0, "too_close_to_tell": 4}, "mean_difference": 3.22, "mean_absolute_difference_as_percent_of_the_mean_size": 31.3, "mean_absolute_difference_in_changes_between_members_as_percent_of_their_mean_size": 12.7}, "CCSD(T) against ωB97M-V": {"on_each_member's_sign": {"agree": 3, "disagree": 0, "too_close_to_tell": 1}, "on_each_pair's_order": {"agree": 2, "disagree": 0, "too_close_to_tell": 4}, "mean_difference": 3.47, "mean_absolute_difference_as_percent_of_the_mean_size": 33.7, "mean_absolute_difference_in_changes_between_members_as_percent_of_their_mean_size": 34.6}}}, {"quantity": "the saddle point's enthalpy over the separate reactants at 298 K, in kJ/mol", "methods_and_checks": ["Single points, in Gaussian bases, on PBE0-D3(BJ) structures, with shared vibrational and spin–orbit terms. CCSD(T) is in a triple-zeta basis, with MP2's correction to quadruple zeta. A member may never have been made. The check that follows covers only the members that are marked as within it. A check on 9 measured activation energies (of β-hydride elimination from alkyls of B, Al and Ga, and of the decay of SiH4, Si2H6 and GeH4) missed its marks, as only 5 gave a saddle in PBE0. With ωB97M-V added for such saddles, 9 of the same cases give one, and ωB97M-V is off by a mean of 10 kJ/mol (6.3%), and most on Si2H6, whose saddle lies under its products. Its changes between like molecules are 83% off, and too few are clear for a verdict. Any complex of the two reactants isn't calculated here. Where a Lewis acid meets a base such as NH3 or H2O, the barrier from their complex can be higher by 100 kJ/mol or more."], "members": [{"member": "NbCl5", "ωB97M-V": 12.2, "PBE0-D3(BJ)": 11.9, "r²SCAN-D4": 2.5, "ωB97M(2)": 12.4, "CCSD(T)": 14.3}, {"member": "TaCl5", "ωB97M-V": 5.1, "PBE0-D3(BJ)": 5.3, "r²SCAN-D4": -3.6, "ωB97M(2)": 5.1, "CCSD(T)": 6.6}, {"member": "MoCl5", "ωB97M-V": 17.7, "PBE0-D3(BJ)": 15.7, "r²SCAN-D4": 5.6, "ωB97M(2)": 16.3, "CCSD(T)": 18.8}, {"member": "WCl5", "note": "WCl5 has a degenerate ground state, whose spin–orbit lowering (about 13 kJ/mol to first order) is treated only roughly, and may be missed in part or wholly. Every method shares that error.", "ωB97M-V": 9.9, "PBE0-D3(BJ)": 9.0, "r²SCAN-D4": 0.2, "ωB97M(2)": 8.8, "CCSD(T)": 11.9}], "agreement": {"margin": 4.0, "all methods": {"on_each_member's_sign": {"agree": 1, "disagree": 0, "too_close_to_tell": 3}, "on_each_pair's_order": {"agree": 3, "disagree": 0, "too_close_to_tell": 3}}, "PBE0-D3(BJ) against ωB97M-V": {"on_each_member's_sign": {"agree": 4, "disagree": 0}, "on_each_pair's_order": {"agree": 3, "disagree": 0, "too_close_to_tell": 3}, "mean_difference": -0.75, "mean_absolute_difference_as_percent_of_the_mean_size": 7.6, "mean_absolute_difference_in_changes_between_members_as_percent_of_their_mean_size": 18.0}, "r²SCAN-D4 against ωB97M-V": {"on_each_member's_sign": {"agree": 1, "disagree": 0, "too_close_to_tell": 3}, "on_each_pair's_order": {"agree": 3, "disagree": 0, "too_close_to_tell": 3}, "mean_difference": -10.1, "mean_absolute_difference_as_percent_of_the_mean_size": 89.5, "mean_absolute_difference_in_changes_between_members_as_percent_of_their_mean_size": 25.4}, "ωB97M(2) against ωB97M-V": {"on_each_member's_sign": {"agree": 4, "disagree": 0}, "on_each_pair's_order": {"agree": 3, "disagree": 0, "too_close_to_tell": 3}, "mean_difference": -0.575, "mean_absolute_difference_as_percent_of_the_mean_size": 6.0, "mean_absolute_difference_in_changes_between_members_as_percent_of_their_mean_size": 14.7}, "CCSD(T) against ωB97M-V": {"on_each_member's_sign": {"agree": 4, "disagree": 0}, "on_each_pair's_order": {"agree": 5, "disagree": 0, "too_close_to_tell": 1}, "mean_difference": 1.68, "mean_absolute_difference_as_percent_of_the_mean_size": 14.9, "mean_absolute_difference_in_changes_between_members_as_percent_of_their_mean_size": 8.7}}}]}